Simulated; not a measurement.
{"formula": "Ba3Gd2P4S16", "space_group": "Pbcn", "property": "relaxed structure and ground state", "method": {"name": "BLYP", "program": "dft", "in_general": "The crystal is relaxed with density functional theory in a plane-wave PAW code, using BLYP, a GGA functional, with spin. DFT starts from a learned potential's guess (PET-MAD or PET-OMat) where that lies near the starting structure, and from the starting structure too where the guess goes far. A few collinear magnetic orders are tried wherever a moment survives, and the relaxation keeps the starting symmetry unless such an order lowers it. All this is at 0 K, for perfectly ordered crystals, without zero-point energy, spin–orbit coupling, a Hubbard U or long-range dispersion forces."}, "structure": {"cell": {"a": 19.99, "b": 10.698, "c": 13.176}, "sites": [["Ba", "4c", 0, 0.1123, 0.25], ["Ba", "8d", 0.2254, 0.2082, 0.5942], ["Gd", "8d", 0.0731, 0.3734, 0.8871], ["P", "8d", 0.1025, 0.4942, 0.1411], ["P", "8d", 0.1307, 0.0662, 0.9486], ["S", "8d", 0.019, 0.3878, 0.0994], ["S", "8d", 0.0335, 0.1216, 0.913], ["S", "8d", 0.0688, 0.3246, 0.6698], ["S", "8d", 0.1477, 0.0694, 0.1055], ["S", "8d", 0.1483, 0.1077, 0.3895], ["S", "8d", 0.1503, 0.4339, 0.2679], ["S", "8d", 0.1658, 0.4958, 0.5172], ["S", "8d", 0.1896, 0.2103, 0.8847]], "relaxed_in": "BLYP", "starting_structure": "a measured one from the Crystallography Open Database", "before_relaxation": {"space_group": "Pbcn", "cell": {"a": 19.127, "b": 10.28, "c": 12.648}, "sites": [["Ba", "4c", 0, 0.1196, 0.25], ["Ba", "8d", 0.2279, 0.2108, 0.6111], ["Gd", "8d", 0.0737, 0.3714, 0.8871], ["P", "8d", 0.1032, 0.4957, 0.1396], ["P", "8d", 0.131, 0.0597, 0.9517], ["S", "8d", 0.0167, 0.3871, 0.1005], ["S", "8d", 0.032, 0.1165, 0.9139], ["S", "8d", 0.0699, 0.3188, 0.6674], ["S", "8d", 0.1464, 0.0685, 0.1126], ["S", "8d", 0.1505, 0.1185, 0.3946], ["S", "8d", 0.1529, 0.4325, 0.2688], ["S", "8d", 0.1688, 0.4931, 0.5148], ["S", "8d", 0.193, 0.205, 0.8859]]}}, "values": {"volume_Å3_per_atom": 28.18, "density_g_per_cm3": 3.21, "formation_energy_eV_per_atom": -1.203, "band_gap_eV": 1.26, "least_direct_gap_eV": 1.26, "magnetic_order": "antiferromagnetic", "net_spin_moment_μB_per_formula_unit": 0.0, "largest_atomic_spin_moment_μB": 6.89}, "measured": ["The calculation began from the structure of COD 4000672 (Klawitter et al., Chemistry of Materials, 2005, doi:10.1021/cm051860n)."], "notes_on_the_results": {"notes": ["Relaxed Ba₃Gd₂P₄S₁₆: space group Pbcn, 100 atoms in the primitive cell, 28.18 Å³ per atom, 3.21 g/cm³", "Neighbours: Ba1 has 8 S at 3.36 to 3.57 Å [distorted BaS₈ cube]. Ba2 has 9 S at 3.29 to 3.89 Å. Gd has 8 S at 2.83 to 3.15 Å. P1 and P2 have 4 S at 2.03 to 2.11 Å. S1 and S3 have 1 P at 2.09 Å, 2 Gd at 2.91 to 3.15 Å and 1 Ba at 3.51 to 3.57 Å. S2 and S6 have 1 P at 2.03 to 2.08 Å, 1 Gd at 2.83 to 3.02 Å and 1 Ba at 3.36 to 3.70 Å. S4 has 1 P at 2.10 Å and 3 Ba (1 at 3.35, 1 at 3.48 and 1 at 3.54 Å). S5 has 1 P at 2.05 Å and 2 Ba at 3.29 and 3.49 Å. S7 has 1 P at 2.07 Å, 1 Gd at 2.89 Å and 2 Ba at 3.30 and 3.45 Å. S8 has 1 P at 2.11 Å, 1 Gd at 2.91 Å and 2 Ba at 3.36 and 3.89 Å. The shortest Ba–P distance is 3.99 Å.", "Formation energy: −1.203 eV per atom, from bcc Ba (space group Im-3m), hcp Gd (space group P6_3/mmc, antiferromagnetic in BLYP, unlike the real metal), black P (space group Cmce; measured enthalpies usually start from red P or else from white P, which lies higher) and orthorhombic S₈ (space group Fddd).", "Magnetism: undecided, since the lowest states are too close to rank with confidence. One has a net moment of 3.5 μB per formula unit, and the results here are for another, which is antiferromagnetic, with no net moment. Spins are parallel out to 4.65 Å, and opposed in all of the Gd–Gd pairs at 4.97 Å and in all at 7.12 Å. The spins form (010) layers 2.7 Å apart, two up and two down. The moments within atomic spheres, whose radii are about 0.4 of each atom's shortest bond and so grow with it, are Gd ±6.89 μB. A doubled cell would be over our limit of 160 atoms, so spins that are one cell apart were parallel in every start.", "This is the lowest state found from 25 collinear starts. On the structure relaxed from parallel spins, rougher runs with fewer k-points give the states these energies in meV per Gd, by the share of Gd–Gd pairs that are opposed: this order (none at 4.65 Å, all at 4.97 Å and all at 8.87 Å), −0.4; none at 4.65 Å, all at 4.97 Å and none at 8.87 Å, −0.4; half at 4.65 Å, all at 4.97 Å and half at 8.87 Å, −0.4; 1/4 at 4.65 Å, 3/4 at 4.97 Å and 3/4 at 8.87 Å, −0.3; all at 4.65 Å, all at 4.97 Å and all at 8.87 Å, −0.3; parallel, 0. With the full k-points, and relaxed only where that promised a gain, this state lies 0.4 meV per Gd below parallel spins. Relaxing this order promised next to no gain, so its structure is the one to which the parallel start relaxed. The list leaves out further states, from −0.3 up.", "Band gap (BLYP): 1.26 eV, direct, at Γ. The conduction bands are as low at the zone-boundary point k = (0, 0.5, 0), to within 0.01 eV. Here k is in the reciprocal axes of the conventional cell."]}, "run_times": {"this_calculation": ["The learned potential PET-OMat, first guess at the structure, which DFT may not use (100 atoms): 11 s on 4 vCPUs (AMD EPYC).", "BLYP single point, 29 runs (100 atoms, spin-polarised): from 29 s (4 k-points, light settings) to 14 min (18 k-points) on 16 vCPUs, summing to 66 min.", "BLYP relaxation (100 atoms, 4 k-points, spin-polarised, 8 steps): 3.8 min on 16 vCPUs (AMD EPYC).", "BLYP single point with band energies, 2 runs (100 atoms, 18 k-points, spin-polarised): 7.5 min (bands at 20 k-points) and 8.0 min (bands at 9 k-points) on 16 vCPUs (Intel Xeon).", "Together these used 23 vCPU-hours."]}}